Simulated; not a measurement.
{"formula": "Mn3Al9Si", "space_group": "P6_3/mmc", "property": "magnetic ground state among collinear orders", "method": {"name": "r²SCAN", "program": "dft", "known_error": "On metals of V to Ni other than oxides and halides in our tests, it told rightly whether a magnet has a net moment or is an antiferromagnet in 82 of 96, made strong magnets' net moments 14% too large on average, and gave moments to 13 of 22 that have no magnetic order."}, "notes": ["The moments are spins alone, and a site's is that within a sphere whose radius is about 0.4 of its atom's shortest bond.", "A label such as Al1 counts that element's sites, in the structure's order.", "Moments that are too large can reverse the polarisation's sign, as they do in iron.", "In our tests r²SCAN made most magnetic metals' net moments too large, a few by over half. A weak moment can be several times too large, and even a large one may not be real."], "caution": "Some of these results are doubtful; see the notes after them.", "values": {"magnetic_order": "ferromagnetic", "kind_of_order_is_decided_in_this_method": true, "net_moment_μB_per_formula_unit": 5.32, "magnetisation_T": 0.33, "site_moments_μB": {"Mn": 1.94, "Al1": -0.05, "Al2": -0.05, "Si": -0.06}, "spin_polarisation_at_fermi_level_percent": -4, "list_of_orders": [{"order": "parallel spins", "energy_meV_per_magnetic_atom": 0}, {"order": "spins opposed in none of the Mn–Mn pairs at 2.61 Å, half at 4.13 Å and none at 4.85 Å", "energy_meV_per_magnetic_atom": 7.6}, {"order": "spins opposed in none of the Mn–Mn pairs at 2.61 Å, all at 4.13 Å and none at 4.85 Å", "energy_meV_per_magnetic_atom": 10.2}, {"order": "spins opposed in none of the Mn–Mn pairs at 2.61 Å, all at 4.13 Å and 2/3 at 4.85 Å", "energy_meV_per_magnetic_atom": 19.0}]}, "structure": {"cell": {"a": 7.467, "c": 7.682}, "sites": [["Mn", "6h", 0.1166, 0.2332, 0.25], ["Al", "6h", 0.4573, 0.9146, 0.25], ["Al", "12k", 0.2025, 0.405, 0.5619], ["Si", "2a", 0, 0, 0]], "relaxed_in": "r²SCAN", "starting_structure": "a calculated one from the Materials Project"}, "ground_state": {"method": "r²SCAN", "program": "dft", "energy_above_hull_meV_per_atom": 0}, "notes_on_the_results": {"notes": ["By their coarse meshes of k-points, the list's energies can be several meV off.", "The polarisation is averaged over about 0.1 eV, and is negative since it favours the minority spin.", "This is the lowest state found from 16 collinear starts. The list's distances and energies, per Mn, are from rougher runs with fewer k-points, on the structure relaxed from parallel spins. With the two compared states relaxed and with the full k-points, the best other state lies 7.1 meV per Mn higher. The list leaves out further states, from +40 up."]}}